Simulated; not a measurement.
{"formula": "Y2ScHfAs4", "space_group": "P2/m", "property": "orbital make-up of the electronic states", "method": {"name": "r²SCAN, with Löwdin's projections of the states", "program": "our DFT code", "known_error": "In our tests on 61 crystals, our DFT code and VASP agreed within 0.05 eV on a centre and 1 point on a share nine times in ten, but another choice of orbitals often changes a share by 10 to 60% of itself, and typically moves a centre by 0.1 eV, or by 0.3 for an early metal's d and 0.7 for a metal's p."}, "notes": ["Our DFT code projects the states on free atoms' orbitals, made orthogonal by Löwdin's method, and our own script averages over energy, so counts and shares are approximate.", "A shell's centre is the mean energy of the middle 80% of its filled states, over all its element's atoms, and its marks are the means around their 10% and 90% points. Its count includes its share of the bonds, so a formally empty shell has one too.", "Energies are from the Fermi level, and states are counted down to −17 eV. A shell may have gaps between its marks, so its centre is a mean and needn't be a level. Weight in a distant band can pull a mark far out, and the centre too.", "Densities of states are of both spins, and are converged to about 5%, except beside narrow peaks and in dips. Those at the Fermi level are averaged over about 0.1 eV, so beside a steep edge they take in its tail.", "The rest of the states lies in shells that aren't named, such as most elements' outer s, or in no orbital, as between the atoms. Most metals' empty p shells aren't projected on, so their neighbours' counts and shares take in part of that weight.", "The d shells of Y and Sc are wide enough to take in part of the neighbours' states, so their weight in the filled states and at the Fermi level can be too high.", "These states are calculated without spin–orbit coupling, which would split Hf 5d."], "values": {"filled_shells": {"Y 4d": {"electrons_per_atom": 2.1, "centre_eV": null, "lower_mark_eV": null, "upper_mark_eV": -1.3}, "Sc 3d": {"electrons_per_atom": 1.8, "centre_eV": -2.95, "lower_mark_eV": null, "upper_mark_eV": -1.2}, "Hf 5d": {"electrons_per_atom": 2.8, "centre_eV": null, "lower_mark_eV": null, "upper_mark_eV": -1.2}, "As 4s": {"electrons_per_atom": 1.5, "centre_eV": -11.35, "lower_mark_eV": -12.0, "upper_mark_eV": -10.3}, "As 4p": {"electrons_per_atom": 4.0, "centre_eV": -3.3, "lower_mark_eV": -4.9, "upper_mark_eV": -1.9}}, "states_at_the_fermi_level_per_eV_per_atom": 0.21, "mean_states_per_eV_per_atom_in_ranges_from_the_fermi_level": {"−1.5 to 0 eV": 0.13, "−0.3 to 0 eV": 0.18, "0 to 0.3 eV": 0.3, "0 to 1.5 eV": 0.44}, "shares_at_the_fermi_level_percent": {"Y 4d": 31, "Hf 5d": 28, "Sc 3d": 18, "As 4p": 17, "As 4s": 1, "the rest": 5}, "states_at_the_fermi_level_per_eV_per_atom_of_its_element": {"Y 4d": 0.27, "Sc 3d": 0.31, "Hf 5d": 0.49, "As 4s": 0.003, "As 4p": 0.073}}, "structure": {"cell": {"a": 6.875, "b": 3.965, "c": 6.89, "beta": 109.37}, "sites": [["Y", "1a", 0, 0, 0], ["Y", "1e", 0.5, 0.5, 0], ["Sc", "1f", 0, 0.5, 0.5], ["Hf", "1g", 0.5, 0, 0.5], ["As", "2m", 0.2464, 0, 0.7334], ["As", "2n", 0.2573, 0.5, 0.2673]], "relaxed_in": "r²SCAN", "starting_structure": "a calculated one from the Alexandria database"}, "ground_state": {"method": "r²SCAN", "program": "our DFT code", "energy_above_hull_meV_per_atom": 4, "magnetic_order": "none"}, "notes_on_the_results": {"notes": ["Part of Y 4d lies far down, among the s bands, which pull its lower mark down to −9.8 eV, and can pull its centre too, which comes out at −3.59 eV, so neither is given as a value.", "Part of Hf 5d lies far down, among the s bands, which pull its lower mark down to −9.1 eV, and can pull its centre too, which comes out at −3.61 eV, so neither is given as a value.", "Part of Sc 3d lies far down, among the s bands, which pull its lower mark down to −7.7 eV, so that isn't given as a value.", "Within 1.5 eV of the Fermi level the density of states, per eV and atom and averaged over about 0.1 eV, is highest (0.67) at the upper end of that range. Within 1.5 eV of the Fermi level it is lowest (0.093) at −0.95 eV."]}, "run_times": {"this_property": ["Our DFT code, r²SCAN single point with density of states (8 atoms, 324 k-points, 1,700-point k-mesh for the density of states): 36 s on 16 vCPUs (AMD EPYC)."]}}